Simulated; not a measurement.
{"formula": "Y2Zn5In", "space_group": "Cmcm", "property": "optical response and colour of a metal", "method": {"name": "r²SCAN", "program": "dft", "known_error": "In our tests on 21 metals, its reflectance near 633 nm missed the measured one by 4 percentage points in the median, but by 19 to 28 in copper, TiN and AuAl₂, and in an earlier test by 38 in VN."}, "notes": ["The spectrum is that of independent particles, without local fields or spin–orbit coupling. The free electrons' damping isn't calculated, but taken as 0.1 eV. The transitions between bands are smeared by 0.1 eV, and their lifetimes, which would smooth peaks and dips, are left out.", "A reflectance is a flat surface's at normal incidence, and the colour is that of its mirror reflection in daylight. They and ε are means over polarisations. The film is free-standing and has that mean ε, and the sunlight is AM1.5G. The sphere is far smaller than the wavelength, and a value for a range is a mean over photon energy.", "The lowest plasmon is taken as the first energy at which ε₁ rises through zero with an ε₂ under 2, or under 5 if that zero is sharp. The strongest peak of energy loss can lie far higher. Over 8 eV ε₁ often grazes zero, so the plasmon can be many eV wide, and another zero could have counted. Its energy hasn't been tested against measurement."], "values": {"unscreened_plasma_energy_of_free_electrons_eV": 3.23, "least_unscreened_plasma_energy_over_polarisations_eV": 2.42, "polarisation_of_plasmon_and_onset": "along a", "lowest_plasmon_eV": 12.87, "interband_onset_eV": null, "reflectance_percent": {"450 nm": 47, "550 nm": 51, "633 nm": 56, "650 nm": 58}, "permittivity_at_633_nm": {"ε1": -6.0, "ε2": 16}, "interband_ε2": {"0.5 eV": 99, "0.75 eV": 51, "1 eV": 30, "1.25 eV": 28, "1.5 eV": 25, "2 eV": 15, "3 eV": 13, "5 eV": 7.3}, "plasmonic_quality_−ε1/ε2_at_633_nm": 0.38, "colour_CIELAB": {"L*": 77, "a*": 1, "b*": 4, "C*": 4}, "sunlight_absorbed_by_an_opaque_piece_percent": 40, "daylight_through_a_10_nm_film_percent": 30, "width_of_hyperbolic_range_eV": 0.0, "absorption_of_a_small_sphere_in_water_um2_per_um3": {"400 to 700 nm": 18, "700 to 1350 nm": 5.6}, "mean_interband_ε2_from_800_to_2500_nm": 41}, "structure": {"cell": {"a": 4.313, "b": 16.079, "c": 9}, "sites": [["Y", "4a", 0, 0, 0], ["Y", "4c", 0, 0.202, 0.25], ["Zn", "4c", 0, 0.3911, 0.25], ["Zn", "8f", 0, 0.1876, 0.6092], ["Zn", "8f", 0, 0.3463, 0.5162], ["In", "4c", 0, 0.5532, 0.25]], "relaxed_in": "r²SCAN", "starting_structure": "a calculated one from the Alexandria database"}, "ground_state": {"method": "r²SCAN", "program": "dft", "energy_above_hull_meV_per_atom": 23, "magnetic_order": "none"}, "notes_on_the_results": {"notes": ["The free electrons' plasma energy is 3.23 eV (4.0 along a, 2.4 along b and 3.1 along c). The plasmon is given for light polarised along a, where the crystal conducts best. That polarisation's ε₁ first rises through zero at 2.07 eV, but with an ε₂ of 12 that is too damped to count as a plasmon. The lowest zero that is sharp, or has little loss, is the plasmon at 12.87 eV.", "For light polarised along a, the ε₂ of the transitions between bands is already over 1 at 0.3 eV, the lowest energy that is looked at, so no onset is given. A clear window, in which it stays under 1 just above the plasmon, is looked for only where the plasmon lies under 5 eV.", "At 633 nm, by axis, ε is −2.3 + 13i along a, −14 + 22i along b and −1.7 + 13i along c. Depending on the polarisation, it reflects 50% along a, 69% along b and 50% along c, a contrast of 19 points.", "The absorption of a small sphere of it in water has no strong, clear peak between 0.5 and 5 eV, but rises to 70 μm² per μm³ by 5 eV. The sphere's plasmon needs ε₁ near −3.5 and a small ε₂.", "From 2.05 eV to 3.75 eV, ε₁ is negative for one polarisation and positive for another, and that is the widest of several such stretches. But to count as hyperbolic it has to be larger in size than ε₂ in both, and no such range is 0.05 eV wide. Within that stretch it comes nearest at 3.14 eV, where ε is 1.7 + 12i along a, −1.4 + 10i along b and −0.47 + 15i along c."]}, "run_times": {"this_property": ["r²SCAN single point with independent-particle optics (16 atoms, 240 k-points, 60-point k-mesh for the optics, 208 bands, k·p interpolation between the k-points): 43 s on 16 vCPUs (AMD EPYC)."]}}